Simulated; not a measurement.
{"formula": "YbZn2Sb2", "space_group": "P-3m1", "property": "Seebeck coefficient against doping and temperature", "of": {"carriers": "holes"}, "method": {"name": "Boltzmann equation at a constant relaxation time, on r²SCAN's bands with spin–orbit coupling and without rVV10", "program": "The DFT code and BoltzTraP2 26.3.1", "known_error": "In our tests on six undoped semimetals at 300 K, it had the wrong sign in four, and missed the measured coefficients by 9 to 177 μV/K. In later tests with the DFT code on ScAs and WSi₂, whose bands overlap by over 1 eV, it had the right signs, and missed their small coefficients by up to 7 μV/K. Our only test on a doped crystal whose bands overlap by over 0.1 eV in r²SCAN was Cu₃SbSe₄, which is really a semiconductor, and there it missed measured coefficients by up to 340 μV/K."}, "notes": ["BoltzTraP2 interpolated the bands from 736 k-points that symmetry leaves distinct, and misses further points near the edges by about 5 meV.", "Each mass is that of one parabolic band with as many holes and the same conductivity or Seebeck coefficient. Those are of the holes alone, and count the undoped crystal's own among them.", "The values without an axis are for grains of all orientations side by side.", "While one sign of carrier conducts, the coefficient depends on how the relaxation time changes with energy, and not on its length. The second set of values has scattering in proportion to the density of states, which in doped crystals missed measurements by more, nearly always falling short, and sometimes had the wrong sign. Among undoped semimetals it had the measured sign in CoSi, NbP, NbAs, TaAs and ScAs, but on r²SCAN's bands not in Fe₂VAl.", "Doping only moves the Fermi level in the static crystal's bands, which is crude at 10²¹ per cm³. Phonon drag and polarons are left out, and whether the crystal can be so doped or so heated isn't calculated.", "The remaining notes are on the crystal's structure and ground state.", "r²SCAN binds trivalent Yb too weakly, by about 0.6 eV for each Yb atom beyond its usual error, and divalent YbCl₂ by 0.4, in our tests against measurement."], "caution": "Some of these results are doubtful; see the notes after them.", "structure": {"cell": {"a": 4.439, "c": 7.192}, "sites": [["Yb", "1a", 0, 0, 0], ["Zn", "2d", "1/3", "2/3", 0.363], ["Sb", "2d", "1/3", "2/3", 0.7459]], "relaxed_in": "r²SCAN+rVV10", "starting_structure": "a calculated one from the Materials Project"}, "values": {"net_doping_per_cm3": [1e+18, 1e+19, 1e+20, 1e+21], "seebeck_coefficient_microvolt_per_K": {"300 K": [-46, -46, -47, -56], "600 K": [-63, -63, -64, -70], "900 K": [-70, -70, -71, -77]}, "seebeck_coefficient_with_scattering_by_density_of_states_microvolt_per_K": {"300 K": [-99, -100, -103, -129], "600 K": [-77, -77, -79, -95], "900 K": [-60, -60, -61, -73]}, "seebeck_coefficient_by_axis_microvolt_per_K": {"a": {"300 K": [-49, -49, -50, -60], "600 K": [-65, -65, -66, -72], "900 K": [-73, -73, -74, -80]}, "c": {"300 K": [-26, -26, -27, -31], "600 K": [-46, -46, -46, -50], "900 K": [-47, -47, -48, -54]}}, "conductivity_over_relaxation_time_1e18_per_ohm_m_s": {"300 K": [71, 71, 69, 58], "600 K": [110, 110, 100, 92], "900 K": [140, 140, 140, 130]}, "conductivity_over_relaxation_time_by_axis_1e18_per_ohm_m_s": {"a": {"300 K": [93, 93, 91, 75], "600 K": [140, 140, 140, 120], "900 K": [190, 190, 190, 170]}, "c": {"300 K": [25, 25, 25, 23], "600 K": [33, 33, 33, 30], "900 K": [40, 40, 40, 37]}}, "undoped_seebeck_coefficient_microvolt_per_K": {"300 K": -46, "600 K": -63, "900 K": -70}, "undoped_seebeck_coefficient_with_scattering_by_density_of_states_microvolt_per_K": {"300 K": -99, "600 K": -77, "900 K": -60}, "undoped_seebeck_coefficient_by_axis_microvolt_per_K": {"a": {"300 K": -49, "600 K": -65, "900 K": -73}, "c": {"300 K": -26, "600 K": -46, "900 K": -47}}, "undoped_conductivity_over_relaxation_time_1e18_per_ohm_m_s": {"300 K": 71, "600 K": 110, "900 K": 140}, "undoped_conductivity_over_relaxation_time_by_axis_1e18_per_ohm_m_s": {"a": {"300 K": 93, "600 K": 140, "900 K": 190}, "c": {"300 K": 25, "600 K": 33, "900 K": 40}}, "undoped_carriers_of_each_sign_per_cm3": {"300 K": 7e+20, "600 K": 1.1e+21, "900 K": 1.6e+21}, "fermi_level_below_the_valence_band_top_eV": {"300 K": [0.15, 0.15, 0.15, 0.18], "600 K": [0.07, 0.07, 0.08, 0.1], "900 K": [0.0, 0.0, 0.0, 0.03]}, "conductivity_mass_in_electron_masses": {"300 K": [2.8, 2.8, 3.0, 4.9], "600 K": [8.6, 8.7, 8.9, 11], "900 K": [19, 19, 20, 21]}, "seebeck_mass_in_electron_masses": {"300 K": [1.7, 1.7, 1.8, 2.2], "600 K": [3.2, 3.2, 3.3, 3.6], "900 K": [4.7, 4.7, 4.7, 4.9]}, "overlap_of_these_bands_eV": 0.27}, "ground_state": {"method": "r²SCAN+rVV10", "program": "dft", "energy_above_hull_meV_per_atom": 0, "magnetic_order": "none"}, "notes_on_the_results": {"notes": ["The undoped crystal's own electrons and holes change the coefficient by 10 μV/K or more up to 10²¹ per cm³ at 300 K, up to 10²¹ at 600 K and up to 10²¹ at 900 K, and the second set's often at heavier doping and lower temperature too. Those values, of which some even have their sign reversed, hang on the overlap, and on giving electrons and holes the same relaxation time. r²SCAN can close a real gap.", "The bands have an overlap of 0.27 eV, against an overlap of 0.40 eV without spin–orbit coupling. A narrow gap or an overlap can change much with the method, and these results with it. r²SCAN puts empty f bands too low and filled ones too high, so these results would be unreliable if the narrow f bands of Yb lay near a band edge, which this calculation doesn't tell.", "Within 0.3 eV of their top, the valence bands have maxima at Γ (one valley), at Γ (one valley, 0.03 eV lower) and at Γ (one valley, 0.25 eV lower).", "If the real crystal has a gap, even HSE06 may leave it too narrow or closed, since the structure was relaxed without one, which can move the bonds that set it.", "The undoped values hang on the overlap, and the coefficient above all on the assumption that electrons and holes have the same relaxation time.", "No doping that was calculated gives the coefficient the carriers' own sign, so they have no power factor.", "The remaining notes are on the crystal's structure and ground state.", "r²SCAN puts ytterbium's filled 4f states too high, which often closes a gap. In that functional the crystal's electrons nearly fill whole bands, so the real one may well be a semiconductor.", "Spin–orbit coupling takes the ground state's density of states at the Fermi level from 0.23 to 1.01 per eV per atom. So large a change may come from a sharp peak, and is then unreliable."]}, "run_times": {"this_property": ["r²SCAN single point, 2 runs (5 atoms): 7 s (100 k-points) and 13 s (847 k-points) on 4 vCPUs (Intel Xeon).", "r²SCAN single point with band energies, 3 runs (5 atoms, 450 k-points): from 10 s (bands at 26 k-points) to 23 s (bands at 237 k-points) on 4 vCPUs (Intel Xeon), summing to 44 s.", "r²SCAN single point with band energies (5 atoms, 450 k-points, bands at 738 k-points): 14 s on 16 vCPUs (Intel Xeon).", "r²SCAN+SOC single point with band energies, 4 runs (5 atoms, 450 k-points): from 13 s (bands at 54 k-points) to 33 s (bands at 258 k-points) on 16 vCPUs (Intel Xeon), summing to 96 s.", "BoltzTraP2, band interpolation and Boltzmann transport (5 atoms, 10 bands, 736 irreducible k-points): 37 s on 4 vCPUs (AMD EPYC).", "BoltzTraP2, band interpolation and search for valleys (5 atoms, 10 bands, 736 irreducible k-points): 32 s on 4 vCPUs (AMD EPYC).", "Together these used 38 vCPU-minutes."]}}